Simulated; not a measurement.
{"molecule": "Y(OMe)3", "what": "The cross section and rate for the ionisation of trimethoxoyttrium by electrons, with its polarisability, in the gas", "formula": "C3H9O3Y", "ligands": {"OMe": "methoxo"}, "about": "Each species is calculated as one molecule in vacuum, in its lowest form found. Molecules are chosen to fill series, and some have never been made.", "series": ["The ions of M(OMe)3, in the gas", "The ions of YX3, in the gas", "The ions of YH₃₋ₙ(OMe)ₙ, in the gas", "The ions of YCl₃₋ₙ(OMe)ₙ, in the gas", "The ions of Y(OMe)ₙ, in the gas"], "method": {"structure": "The lowest form found of the neutral, a singlet, from starts that the learned potential OrbMol-v2 proposed. It was relaxed in ωB97X-D3(BJ), in PySCF.", "cross_section": "The binary-encounter-Bethe (BEB) model of Kim and Rudd (Phys. Rev. A 50, 3954), a formula with no fitted constant, on the binding and kinetic energies of Hartree–Fock orbitals from PySCF 2.15.1. Those are in def2-TZVP. The level with the largest share (99%) of the orbital that ωB97X-D3(BJ)'s ion lacks is moved to ωB97M-V's vertical ionisation energy, as is any that lies above that, and the others keep Hartree–Fock's energies, which are often too deep. The rates depend strongly on those levels, so they're rougher than the peak. It's the total over all the ions that a collision gives, but leaves out excitation followed by autoionisation. Orbitals of like energies are listed together. Atoms beyond Ne have that basis uncontracted, and SBKJC core potentials, after Huo and Kim (Chem. Phys. Lett. 319, 576). Ionisation from those cores is left out.", "on_G₀W₀'s_levels": "The same sum, on ωB97X-D3(BJ)'s orbitals in that basis, with their binding energies from PySCF's G₀W₀ (density-fitted, by analytic continuation), and with no level moved. Each estimates a band of the photoelectron spectrum, without spin–orbit coupling, though beyond about 20 eV a real band often breaks up into satellites. Levels that DFT puts deeper than 40 eV only keep DFT's energies, and are marked so. A level's make-up is Löwdin's, in the free atoms' orbitals.", "dipole_and_polarisability": "ωB97M-V without its VV10 term, in PySCF, with all electrons in x2c-TZVPPall and diffuse functions. The polarisability is the electronic part alone, from the dipole in small static fields."}, "checks_against_measurements": ["On 1 measured peak cross section of a transition metal's compound, BEB on Hartree–Fock's levels is off by 0.30 Å² (2.0%), but that is too few to judge. BEB on G₀W₀'s levels is off by 9.7%.", "The rates, and the cross sections away from the peak, aren't checked.", "On 23 measured first photoelectron bands of transition metals' compounds (mostly closed shells), G₀W₀ is off by a mean of 0.25 eV (2.6%) and at most 0.7 eV, which passes the limit of 5% that was set beforehand. Their deeper levels aren't checked.", "On 16 measured polarisabilities (of hydrides, halides, three metallocenes and OsO4), ωB97M-V is off by a mean of 0.31 Å³ (3.6%), which passes the limit of 6% that was set beforehand, as do its trends. It had no case like this one, so this counts as unchecked."], "vertical_ionisation_energy_eV": {"ωB97M-V": 9.42, "PBE0-D3(BJ)": 8.72, "r²SCAN-D4": 8.25, "B2GP-PLYP-D3(BJ)": 9.09, "CCSD(T)": 9.5}, "Hartree–Fock_orbitals_[binding_eV,kinetic_eV,electrons]": [[11.0, 52.3, 4, "moved to the ionisation energy"], [11.3, 49.5, 8], [15.4, 51.6, 4], [16.0, 33.8, 12], [16.1, 51.1, 2], [23.8, 43.2, 6], [33.0, 56.6, 4], [34.8, 70.3, 2], [35.1, 36.5, 2], [36.9, 49.3, 4], [60.2, 24.3, 2], [306.2, 436.1, 6], [557.8, 794.4, 6]], "BEB_cross_section_Å²": {"10 eV": 0.124, "12 eV": 0.793, "15 eV": 2.34, "20 eV": 5.82, "30 eV": 11.2, "50 eV": 16.0, "70 eV": 17.5, "100 eV": 17.5, "200 eV": 14.4, "500 eV": 8.69, "1000 eV": 5.33}, "its_peak": {"eV": 83, "Å²": 17.7}, "BEB_rate_coefficient_for_Maxwellian_electrons_m³_per_s": {"kT = 2 eV": {"value": 4.2e-16, "with_the_methods'_highest_and_lowest_ionisation_energies": [4.1e-16, 7.2e-16]}, "kT = 3 eV": {"value": 3.3e-15, "with_the_methods'_highest_and_lowest_ionisation_energies": [3.3e-15, 4.6e-15]}, "kT = 5 eV": {"value": 2.1e-14, "with_the_methods'_highest_and_lowest_ionisation_energies": [2.1e-14, 2.6e-14]}, "kT = 10 eV": {"value": 1.1e-13, "with_the_methods'_highest_and_lowest_ionisation_energies": [1.1e-13, 1.3e-13]}}, "on_G₀W₀'s_levels": {"G₀W₀_levels_[binding_eV,kinetic_eV,electrons,make-up]": [[9.7, 55.4, 4, "77% O 2p"], [10.1, 51.7, 8, "66% O 2p"], [14.1, 53.2, 4, "51% O 2p, 25% C 2p"], [14.7, 52.7, 2, "57% O 2p, 22% C 2p"], [14.9, 32.7, 12, "48% C 2p, 24% H 1s"], [21.2, 45.1, 6, "35% C 2s, 33% H 1s"], [28.7, 65.3, 4, "47% O 2s"], [29.5, 70.3, 2, "63% O 2s"], [32.2, 36.4, 2, "99% Y 4p"], [32.6, 40.5, 4, "77% Y 4p"], [53.2, 24.4, 2, "97% Y 4s", "DFT's"], [280.2, 435.6, 6, "99% C 1s", "DFT's"], [521.6, 793.8, 6, "100% O 1s", "DFT's"]], "BEB_cross_section_Å²": {"10 eV": 0.0577, "12 eV": 1.21, "15 eV": 3.03, "20 eV": 7.3, "30 eV": 13.2, "50 eV": 18.5, "70 eV": 19.9, "100 eV": 19.7, "200 eV": 16.0, "500 eV": 9.6, "1000 eV": 5.86}, "its_peak": {"eV": 80, "Å²": 20.0}, "BEB_rate_coefficient_for_Maxwellian_electrons_m³_per_s": {"kT = 2 eV": 5.7e-16, "kT = 3 eV": 4.4e-15, "kT = 5 eV": 2.7e-14, "kT = 10 eV": 1.4e-13}, "agreement": "Its first level, at 9.63 eV, is 2% above ωB97M-V's vertical ionisation energy. Its peak is 13% above that on Hartree–Fock's levels, and its rate at kT = 3 eV is 31% above theirs."}, "in_ωB97M-V": {"dipole_moment_D": 0.01, "mean_polarisability_Å³": 13.6}, "atoms_in_ωB97X-D3(BJ)_Å": "Y 0.000 0.000 0.000; C -3.359 -0.591 0.357; O -1.995 -0.347 0.213; H -3.673 -1.491 -0.205; H -3.961 0.259 -0.017; H -3.633 -0.747 1.418; C 1.680 -1.202 -2.738; O 0.994 -0.712 -1.628; H 1.700 -0.460 -3.558; H 1.206 -2.120 -3.135; H 2.730 -1.448 -2.490; C 1.675 1.802 2.389; O 1.002 1.064 1.418; H 0.973 2.253 3.116; H 2.262 2.624 1.937; H 2.381 1.168 2.959", "run_times": ["ωB97X-D3(BJ) relaxations of a neutral species, with its vibrations, and its single points in four functionals and with spin–orbit coupling, and its ions at that structure, its Hartree–Fock orbitals and its dipole in small fields, in PySCF (16 atoms): 799 s on 8 vCPUs (AMD EPYC).", "ωB97X-D3(BJ) single points of a neutral and its cation, with the neutral's Hartree–Fock orbitals and G0W0 levels, in PySCF (16 atoms): 119 s on 8 vCPUs (AMD EPYC)."]}